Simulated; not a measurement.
{"formula": "BaZn2Al6", "space_group": "P4/mmm", "property": "electric field gradients and quadrupole couplings", "method": {"name": "r²SCAN", "program": "dft", "known_error": "In our tests on 74 crystals, 83 quadrupole couplings of various elements lay typically 10% from the measured ones, and within 25% four times in five, though small ones can be far off."}, "notes": ["The gradients are for atoms at rest. Vzz is the tensor's principal value of largest size. A coupling is the size of eQVzz/h, for the isotope's tabulated quadrupole moment Q (Stone, IAEA, INDC(NDS)-0833, 2021). A site's number counts its element's sites in the structure's order."], "caution": "Some of these results are doubtful; see the notes after them.", "structure": {"cell": {"a": 4.706, "c": 8.068}, "sites": [["Ba", "1a", 0, 0, 0], ["Zn", "2h", 0.5, 0.5, 0.1591], ["Al", "1b", 0, 0, 0.5], ["Al", "1d", 0.5, 0.5, 0.5], ["Al", "4i", 0, 0.5, 0.3232]], "relaxed_in": "r²SCAN", "starting_structure": "a calculated one from the Alexandria database"}, "values": {"sites": {"Ba": {"Vzz_1e21_V_per_m2": 1.26, "asymmetry": 0.0, "isotope": "137Ba", "quadrupole_coupling_size_MHz": 7.18, "highest_NQR_line_MHz": 3.59}, "Zn": {"Vzz_1e21_V_per_m2": -1.82, "asymmetry": 0.0, "isotope": "67Zn", "quadrupole_coupling_size_MHz": 5.37, "highest_NQR_line_MHz": 1.61}, "Al1": {"Vzz_1e21_V_per_m2": -1.34, "asymmetry": 0.0, "Vzz_axis": "along c", "isotope": "27Al", "quadrupole_coupling_size_MHz": 4.74, "highest_NQR_line_MHz": 1.42}, "Al2": {"Vzz_1e21_V_per_m2": -0.53, "asymmetry": 0.0, "Vzz_axis": "along c (towards a neighbouring Zn)", "isotope": "27Al", "quadrupole_coupling_size_MHz": 1.87, "highest_NQR_line_MHz": 0.561}, "Al3": {"Vzz_1e21_V_per_m2": -1.24, "asymmetry": 1.0, "isotope": "27Al", "quadrupole_coupling_size_MHz": 4.38, "highest_NQR_line_MHz": 1.16}}}, "ground_state": {"method": "r²SCAN", "program": "dft", "energy_above_hull_meV_per_atom": 65, "magnetic_order": "none"}, "notes_on_the_results": {"notes": ["At Al2, a coarser mesh of k-points changes the gradient by 6%.", "By Löwdin's projections, Al1's p orbital along the axis of Vzz holds 0.79 electrons, and the two across it 0.68 each on average; Al2's p orbital along the axis of Vzz holds 0.79 electrons, and the two across it 0.65 each on average; Al3's p orbital along the axis of Vzz holds 0.81 electrons, and the two across it 0.71 each on average. These counts move charge from anions to cations, so they compare only between sites with like neighbours, and to about 0.03 electron. In our tests an imbalance of under 0.2 electron followed the gradient poorly.", "At Ba and Zn, a coarser mesh of k-points may change the gradient by up to a quarter, or by 0.04 × 10²¹ V/m² where it is small.", "Where the asymmetry is near 1, Vzz's sign and axis say little."]}, "run_times": {"this_property": ["r²SCAN single point with electric field gradients (9 atoms, 2,250 k-points): 15 s on 16 vCPUs (AMD EPYC).", "r²SCAN single point with electric field gradients (9 atoms, 1,024 k-points): 17 s on 4 vCPUs (AMD EPYC).", "r²SCAN single point (9 atoms, 486 k-points): 13 s on 4 vCPUs (AMD EPYC).", "Together these used 6.0 vCPU-minutes."]}}